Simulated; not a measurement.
{"formula": "CuP2", "space_group": "P2_1/c", "property": "an insulator's quasiparticle gap, as photoemission measures it", "method": {"name": "G₀W₀, starting from the crystal as relaxed in r²SCAN", "program": "dft", "settings": {"start": "HSE06"}, "as_run": ["G₀W₀ from HSE06, by the DFT code, on the structure that r²SCAN relaxed in the DFT code, with the screening's full dependence on frequency and without spin–orbit coupling or phonons."], "by_quantity": ["band gap, least direct gap: G₀W₀ from HSE06"], "in_general": "One step of many-body perturbation theory corrects a starting functional's band edges for screened exchange and correlation. Excitons, phonons and spin–orbit coupling, which usually lower absorption edges, are left out. Started from r²SCAN it averaged 0.1 eV above 24 simple solids' measured gaps, and started from HSE06 0.3, scattering by 0.2. Those tests extrapolated the basis, where this calculation takes the DFT code's correction for it, and their errors needn't hold where compact d or f levels form a band edge. The DFT code calculates the quasiparticle levels. Our own scripts extrapolate them in k-points, apply the DFT code's correction for the incomplete basis, interpolate the corrections onto the crystal's denser bands, and for heavy atoms may estimate spin–orbit coupling from its effect in r²SCAN."}, "notes": ["G₀W₀ from HSE06, by the DFT code, on the structure that r²SCAN relaxed in the DFT code, with the screening's full dependence on frequency and without spin–orbit coupling or phonons."], "caution": "Some of these results are doubtful; see the notes after them.", "structure": {"cell": {"a": 5.769, "b": 4.793, "c": 7.506, "beta": 112.53}, "sites": [["Cu", "4e", 0.1459, 0.0398, 0.42], ["P", "4e", 0.2448, 0.7202, 0.6996], ["P", "4e", 0.4072, 0.1164, 0.0807]], "relaxed_in": "r²SCAN", "starting_structure": "a measured one from the Crystallography Open Database"}, "values": {"band_gap_by_G₀W₀_from_HSE06_in_eV": 1.62, "least_direct_gap_by_G₀W₀_from_HSE06_in_eV": 1.66, "excess_of_the_least_direct_gap_over_the_band_gap_by_G₀W₀_from_HSE06_in_eV": 0.04}, "notes_on_the_results": {"notes": ["Band gap by G₀W₀: 1.62 eV, indirect, from a point near k = (0.05, 0.36, −0.01) to a point near k = (0.07, 0, 0.19). The least direct gap is 1.66 eV, at a point near k = (0, 0, 0.19). Other k-points, in another valley or along a flat band, lie so near an edge in energy that whether the gap is direct is too close to tell. Taken at face value, the valence band is 0.02 eV lower at a point near k = (0.02, 0, −0.23) than at a point near k = (0.05, 0.36, −0.01). In r²SCAN the valence-band top is at a point near k = (0.02, 0, −0.23), where G₀W₀'s band is too near its own top to tell which is higher. Here k is in the reciprocal axes of the conventional cell.", "In HSE06, G₀W₀'s two edge states lie 1.52 eV apart. With bare exact exchange in place of HSE06's exchange and correlation they would lie 6.8 eV apart, so screening takes back 5.2 eV. The quasiparticles' weights Z are 0.77 at the top and 0.79 at the bottom.", "Convergence: 64 k-points, with the screening and the empty bands cut off at 100 eV, give an unconverged 1.44 eV between the final edge states. Extrapolating the mesh, from 32 and 64 points, changes that by +0.01 eV. The DFT code's own correction for the incomplete basis, taken from two further runs on that finer mesh, one without it and one with it and with the program's own choice of bands and screening cutoff, changes those states' separation by +0.16 eV. An edge lies between the mesh's points, where the correction is interpolated. The numerical error is about ±0.25 eV, mostly from the basis. That error's share from the basis isn't measured for this crystal, but is taken as 40% of the correction, and at least 0.25 eV.", "The compact d levels of Cu converge very slowly with the basis in GW, so where they form a band edge, the gap rests on the DFT code's correction for that basis, and may be off by a few tenths of an eV. Spin–orbit coupling changes r²SCAN's gap by under 0.02 eV."], "on_the_method": {"caveats": ["The compact d levels of Cu converge very slowly with the basis in GW, so where they form a band edge, the gap rests on the DFT code's correction for that basis, and may be off by a few tenths of an eV.", "An edge lies between the mesh's points, where the correction is interpolated. The numerical error is about ±0.25 eV, mostly from the basis. That error's share from the basis isn't measured for this crystal, but is taken as 40% of the correction, and at least 0.25 eV."], "uncertainty_of_the_calculation": {"band gap": "0.25 eV"}}}, "run_times": {"this_calculation": ["G₀W₀@HSE06 quasiparticle energies with their ground state (12 atoms, 32 k-points, 493 bands, 100 eV screening cutoff): 33 s on 16 vCPUs (AMD EPYC).", "G₀W₀@HSE06 quasiparticle energies with their ground state (12 atoms, 64 k-points, 493 bands, 100 eV screening cutoff): 90 s on 60 vCPUs (AMD EPYC).", "G₀W₀@HSE06 quasiparticle energies without the basis correction, with their ground state (12 atoms, 64 k-points, 493 bands, 100 eV screening cutoff): 87 s on 16 vCPUs (Intel Xeon).", "G₀W₀@HSE06 quasiparticle energies with the basis correction, with their ground state (12 atoms, 64 k-points, 322 bands, 100 eV screening cutoff): 83 s on 16 vCPUs (Intel Xeon).", "r²SCAN single point with band energies, 2 runs (12 atoms, 48 k-points): 8 s (bands at 5 k-points) and 9 s (bands at 22 k-points) on 4 vCPUs (AMD EPYC).", "r²SCAN+SOC single point with band energies (12 atoms, 48 k-points, with a search for the band edges over many further k-points): 23 s on 16 vCPUs (Intel Xeon).", "Together these used 2.5 vCPU-hours."]}}